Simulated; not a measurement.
{"formula": "Mn3In2I8", "space_group": "C2/m", "property": "magnetic ground state among collinear orders", "method": {"name": "r²SCAN+U+rVV10 (U = 1.7 eV on Mn)", "program": "dft", "known_error": "On oxides and halides with a U in our tests, it told rightly whether a magnet has a net moment or is an antiferromagnet in 158 of 184, missed measured ordered moments by 0.3 μB on average, and gave an order to 10 of 11 that really have none. Its competing phases and elements may have used any of our builds. Put on one zero, their energies agreed within 0.13 meV per atom in nine of ten, but about one magnetic run in fifty ended in another state."}, "notes": ["The moments are spins alone, and a site's is that within a sphere whose radius is about 0.4 of its atom's shortest bond.", "A label such as Mn1 counts that element's sites, in the structure's order.", "The values with spin–orbit coupling rest on a further run, with no atom moved and the spins started along c. All the others leave it out.", "In our tests on five chlorides and bromides, the gap in r²SCAN with a U was up to 1.5 eV too narrow."], "caution": "Some of these results are doubtful; see the notes after them.", "values": {"magnetic_order": "antiferromagnetic", "kind_of_order_is_decided_in_this_method": true, "net_moment_μB_per_formula_unit": 0.0, "site_moments_μB": {"Mn1": [4.62, -4.62], "Mn2": [4.62, -4.62], "I1": [0.05, -0.05], "I2": [0.03, -0.03]}, "with_spin_orbit": {"sizes_of_spin_moments_μB": {"Mn": 4.62}}, "without_it_on_the_same_k_points": {"sizes_of_spin_moments_μB": {"Mn": 4.62}}, "list_of_orders": [{"order": "the ground state's order (spins opposed in none of the Mn2–Mn2 pairs at 4.19 Å, none of the Mn1–Mn2 pairs at 4.28 Å, none of the Mn1–Mn1 pairs at 7.38 Å and all of the Mn2–Mn2 pairs at 7.85 Å)", "energy_meV_per_magnetic_atom": -1.0}, {"order": "spins opposed in all of the Mn2–Mn2 pairs at 4.19 Å, none of the Mn1–Mn2 pairs at 4.28 Å, none of the Mn1–Mn1 pairs at 7.38 Å and half of the Mn2–Mn2 pairs at 7.85 Å", "energy_meV_per_magnetic_atom": -0.9}, {"order": "spins opposed in none of the Mn2–Mn2 pairs at 4.19 Å, half of the Mn1–Mn2 pairs at 4.28 Å, none of the Mn1–Mn1 pairs at 7.38 Å and half of the Mn2–Mn2 pairs at 7.85 Å", "energy_meV_per_magnetic_atom": -0.4}, {"order": "parallel spins", "energy_meV_per_magnetic_atom": 0}]}, "structure": {"cell": {"a": 15.695, "b": 8.536, "c": 7.379, "beta": 90.39}, "sites": [["Mn", "2a", 0, 0, 0], ["Mn", "4h", 0, 0.2547, 0.5], ["In", "4i", 0.2661, 0, 0.9838], ["I", "4i", 0.1052, 0, 0.3364], ["I", "4i", 0.3885, 0, 0.6295], ["I", "8j", 0.1018, 0.2396, 0.8281]], "relaxed_in": "r²SCAN+U+rVV10 (U = 1.7 eV on Mn)", "starting_structure": "a calculated one from the Alexandria database"}, "ground_state": {"method": "r²SCAN+U+rVV10", "program": "dft", "energy_above_hull_meV_per_atom": 68}, "notes_on_the_results": {"notes": ["By their coarse meshes of k-points, the list's energies can be several meV off.", "Spins are parallel out to 7.38 Å, and opposed in all of the Mn2–Mn2 pairs at 7.85 Å and in none at 8.48 Å. The spins form alternating (100) layers, 7.8 Å apart.", "This is the lowest state found from 14 collinear starts. The list's distances and energies, per Mn, are from rougher runs with fewer k-points, on the structure relaxed from parallel spins. With the full k-points, and relaxed only where that promised a gain, this state lies 1.0 meV per Mn below parallel spins. Relaxing this order promised next to no gain, so its structure is the one to which the parallel start relaxed. The list leaves out further states, from −0.4 up."]}}